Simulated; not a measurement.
{"formula": "PrPdI", "space_group": "P-3m1", "property": "refractive index and optical absorption", "method": {"name": "r²SCAN+rVV10 by independent particles, moved to HSE06's gap, without excitons, local fields, phonons or spin–orbit coupling", "program": "our DFT code", "known_error": "We have no test with 4f electrons held in the core, and in our tests on 54 other crystals with direct gaps over 1.2 eV, it missed the refractive index measured below the gap by 3% on average."}, "notes": ["The onsets share the error of HSE06's gap. In our tests on nine compounds of Pd, Pt or Ir without moments, none an oxide, fluoride or chloride, HSE06 missed the measured gap by 0.3 eV on average, either way.", "Coordinates of k are in the reciprocal axes of the conventional cell.", "The remaining notes are on the crystal's structure and ground state.", "Pr is calculated as trivalent, with its 4f electrons held in the core, so their moment and levels are left out. Its PAW file is pslibrary's, regenerated with an added f projector that was set by agreement with VASP.", "The ground state's values with spin–orbit coupling are our DFT code's without it, plus the changes that VASP finds in r²SCAN, since our DFT code can't add it with our PAW files that hold 4f electrons in the core."], "caution": "Some of these results are doubtful; see the notes after them.", "values": {"refractive_index_at_long_wavelengths": 3.93, "electronic_permittivity": 15.4, "refractive_index_at_589_nm": 2.55, "refractive_index_at_589_nm_by_polarisation": {"across c": 2.6, "along c": 2.52}, "birefringence_at_long_wavelengths": 1.082, "birefringence_at_589_nm": 0.084, "abbe_number": null, "onset_of_direct_absorption_at_1_per_μm_eV": 0.88, "onset_above_band_gap_eV": 0.11, "onset_of_direct_absorption_at_10_per_μm_eV": 0.99, "direct_absorption_at_589_nm_per_μm": 15, "efficiency_of_an_ideal_solar_cell_0.5_μm_thick_by_direct_absorption_percent": 23.4}, "structure": {"cell": {"a": 4.378, "c": 11.443}, "sites": [["Pr", "2c", 0, 0, 0.168], ["Pd", "2d", "1/3", "2/3", 0.0303], ["I", "2d", "1/3", "2/3", 0.6471]], "relaxed_in": "r²SCAN+rVV10", "starting_structure": "a calculated one from the Alexandria database"}, "ground_state": {"method": "r²SCAN+rVV10", "program": "our DFT code", "energy_above_hull_meV_per_atom": 19, "magnetic_order_without_4f_moments": "none"}, "notes_on_the_results": {"notes": ["Every transition is moved up by 0.11 eV, which makes the least direct gap 0.88 eV, as in HSE06. The band gap in HSE06 is 0.77 eV, and without phonons nothing is absorbed between the two.", "The transition across r²SCAN+rVV10's least direct gap, at a point near k = (0, 0.34, 0.34), is weak: its Kane energy 2|p|²/m is 0.68 eV, as a mean over polarisations (0.90 across c and 0.22 along c). The first transition at that point whose mean Kane energy is 1 eV or more lies 1.98 eV higher.", "Up to 8 eV, the mean ε₂, smoothed by 0.1 eV, has 6 peaks, of which the lowest in energy and the most prominent are 18 at 1.1 eV, 21 at 1.6 eV, 10 at 2.4 eV and 7.2 at 5.3 eV.", "Light of 589 nm lies above the direct gap, so the index there is the real part of a complex one, which we haven't tested and which can change fast with the wavelength. The mean index rises by 0.7042 from 656 to 486 nm, for an Abbe number of 2.3, which doesn't count, since the crystal absorbs at or near those wavelengths.", "Sunlight (AM1.5G) offers 56.4 mA/cm² above the band gap of 0.77 eV, of which a film 500 nm thick on a mirror, with no reflection at its front, absorbs 52.1 by direct transitions. With only the radiative loss of a perfect absorber with that gap, a film's efficiency would be 23.4%.", "Local fields would lower the index and the absorption most for light polarised perpendicular to its layers. In our tests on four layered semiconductors, that index less the one within the layers was 0.2 to 0.6 too high, so a large birefringence may be half the real one, and a small one many times too small or of the wrong sign. If p, d or f levels of I form a band edge, spin–orbit coupling mixes them, which can brighten a weak or forbidden transition, though not one that parity forbids. The 4f electrons of Pr are held in the core, so every transition from or to them is missing, and the real crystal can absorb light below these onsets.", "The remaining notes are on the crystal's structure and ground state.", "The crystal's relaxation began in space group C2/m with 6 atoms in the primitive cell, and ended within 0.03 Å of the higher symmetry of space group P-3m1.", "In our tests on compounds of Rh, Ir, Pd, Pt or Au with oxygen or a halogen, so narrow a gap in r²SCAN+rVV10 was typically 45 to 65% narrower than HSE06's, which may itself be too wide."]}, "run_times": {"this_property": ["Our DFT code, HSE06 single point with band energies (6 atoms, 72 k-points, bands at 3 k-points): 73 s on 16 vCPUs (Intel Xeon).", "Our DFT code, HSE06 single point (6 atoms, 72 k-points): 48 s on 16 vCPUs (Intel Xeon).", "Our DFT code, r²SCAN+rVV10 single point with independent-particle optics (6 atoms, 192 k-points, 100 bands, k·p interpolation between the k-points): 73 s on 4 vCPUs (Intel Xeon).", "Our DFT code, r²SCAN+rVV10 single point with independent-particle optics (6 atoms, 192 k-points, 1 k-point for the optics, 31 empty bands): 38 s on 4 vCPUs (Intel Xeon).", "Together these used 40 vCPU-minutes."]}}